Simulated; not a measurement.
{"title": "On fluorinated β-Ga₂O₃(010), with 11.6 F per nm², SiHCl(CH₃)₂ hands one H to one Ga atom, and leaves with one of the surface's halogen atoms", "sort": "barrier of a ligand exchange", "process": "A model of a step in thermal atomic layer etching. Materials and reagents are varied systematically, so this pair needn't be a known or workable etch.", "equation": "F* + SiHCl(CH₃)₂ → H* + SiFCl(CH₃)₂", "notation": "A star marks what is bound to the surface. Each gas is the one written molecule, though some would condense or form dimers, as those of Al and Ga do strongly.", "surface": "fluorinated β-Ga₂O₃(010), with 11.6 F per nm². The reacting atom is one of the top Ga atoms, chosen for its bonds to F. It starts with 3 F and 2 O as neighbours, of which no F is terminal. Only paths that hand the ligand to that atom were searched.", "series": [{"series": "On fluorides and fluorinated surfaces, SiHCl(CH₃)₂ hands one H to a metal atom, and leaves with one of the surface's halogen atoms", "what_changes": "the surface", "here": "fluorinated β-Ga₂O₃(010), with 11.6 F per nm²"}, {"series": "On fluorinated β-Ga₂O₃(010), with 11.6 F per nm², a reagent hands one H to one Ga atom, and leaves with one of the surface's halogen atoms", "what_changes": "the reagent", "here": "SiHCl(CH₃)₂"}], "method": {"slab": "The slab was cut from the bulk crystal, with 6 planes, of which the lowest 2 are held. Some of the top layer's O were each exchanged for two F, at places that were sought with the learned potential PET-MAD and ranked in r²SCAN+rVV10. Its back has the same ending, which is held too. For this record DFT relaxed all but the 48 held atoms of the slab's 136 (Ga₄₈O₅₆F₃₂), in a periodic cell of 11.59 by 12.21 Å at 104° (1.37 nm²) that is 27.5 Å high.", "dft": "Plane-wave PAW DFT, with a cutoff of 570 eV (around which the plane waves fade out), the Γ point alone, Gaussian smearing of 0.02 eV and a dipole correction. Each gas is one molecule in a box, at the same cutoff. Structures were converged on r²SCAN+rVV10's own forces, to 0.03 eV/Å unless a doubt says otherwise, by our optimiser, in which a learned potential only chooses the next point. Each energy is then a single point with a search for lower electronic states, magnetic ones included. The values in HSE06-D3(BJ), rev-vdW-DF2, RPBE and ωB97M-V are such single points on r²SCAN+rVV10's structures, and not those methods' own minima or saddles. RPBE has no dispersion term, so can put a state that dispersion binds, as it does a large adsorbed molecule, far too high.", "search": "Paths were searched with the potential PET-MAD (PET-MAD-S 1.6, learned from r²SCAN without spin), with D3(BJ) added. From 16 choices of reacting atoms it relaxed 217 poses with the bonds half made, tried to climb from 34 of them to saddles, and drove the bonds from 20 other starts, and found 31 paths, repeats included. The choices were of these sorts: Si goes to a terminal F that isn't bonded to that Ga atom; Si goes to a bridging F of the same Ga atom; Si goes to a bridging F that isn't bonded to that Ga atom. 3 of the lowest paths were then tried in DFT. The record gives one that runs downhill from the gas if there is one, and otherwise the lowest, preferring those without side reactions. Each saddle has a negative curvature in DFT, and was followed down on both sides. A lower path, or another reaction altogether, may exist. Any barrier between the gas and the path's start wasn't searched for in DFT. Where a path's products lie above its saddle, it was ranked mostly by their energy in the potential. The potential also searched for deeper bound states, from about 30 starts in which the ligand had already passed.", "zero_point_terms": "They are harmonic, from the vibrations of 16 atoms at and around the reacting bonds, with all the others held. None is given for a value whose free molecule isn't wholly among those atoms.", "warnings": "The optimiser's points go through the program's interface for dynamics, which can warn of a trajectory's energy whenever the search jumps to an unrelated structure. A real change of electronic state at a given structure shows against its single point, and is then listed as a doubt."}, "known_errors": ["This sort missed our check against the temperatures at which chlorosilanes begin to exchange Cl for F on fluoride powders, which tests only an order. Over 14 cases, the path's highest point over the free reagent in r²SCAN+rVV10 put 16 of 22 like pairs (73%) in the measured order, where the mark was 75% and chance gives 50%. No other reagent or sort of surface was tested. Si(CH₃)₄, which doesn't react, lay above SiCl₄ on 5 of the 5 fluorides that have both values, where the mark was 5 of 6. No single step's measured barrier was found.", "A search with twice the effort and another seed led DFT to a highest saddle or a product over 0.1 eV lower in 8 of 28 repeated cases (by up to 1.19 eV), and to another sort of outcome in 3. On bare oxides alone, it found a lower one in 4 of 7. A finer k-mesh changed 14 cases' energies by 0.003 eV on average (0.4% of their mean size), and by at most 0.01.", "Molecules and crystals passed our check of the changes between like cases, against measured or tabulated enthalpies, which include the vibrations that these energies lack. r²SCAN+rVV10's mean errors, with their shares of the enthalpies' mean size, were 0.17 eV (5%) for 19 sublimations of halides, 0.10 eV (9%) for 13 gaseous dimers and adducts, 0.31 eV (33%) for 9 gas reactions that each exchange two to four F for Cl (half of it from InF₃ alone) and 0.33 eV (35%) for 4 reactions that form gaseous acetylacetonates. In the first two groups its values mostly lie above the enthalpies. On r²SCAN+rVV10's structures the four shares were 4, 8, 50 and 52% in HSE06-D3(BJ); 11, 10, 39 and 46% in rev-vdW-DF2; 43, 42, 41 and 53% in RPBE; 4, 5, 35 and 24% in ωB97M-V.", "Energies are electronic ones, extrapolated to no smearing, with no zero-point, thermal or entropy terms and no spin–orbit coupling. They hold for this slab and coverage, and the slab's size wasn't varied for this case."], "reacting_bonds": {"site_and_mechanism": "Si goes to a bridging F of the same Ga atom", "bonds_to_form": ["H138–Ga125", "Si137–F129"], "bonds_to_break": ["Si137–H138"], "bonds_free_to_break_or_stay": ["F129–Ga125", "F129–Ga126"]}, "outcome": "One saddle was found on the path. This path's largest rise is from the path's end to the products apart. Off this path, a larger rise is the leaving molecule's desorption (with any later settling of the surface), after the exchange, from the most strongly bound state that a separate search found.", "values": [{"quantity": "barrier", "definition": "The energy of the saddle less that of the adsorbed complex. The path itself starts 0.07 eV above the latter, and no barrier between those two was calculated.", "eV": {"r²SCAN+rVV10": 0.52, "HSE06-D3(BJ)": 0.46, "rev-vdW-DF2": 0.49, "RPBE": 0.52, "ωB97M-V": 0.54}, "agreement": "The slab's 4 methods with dispersion span 0.08 eV, or 15% of r²SCAN+rVV10's value.", "zero_point_term_to_add_eV": {"r²SCAN+rVV10": -0.01}}, {"quantity": "saddle's energy from the gas", "definition": "The energy of the saddle less that of the reactants apart. It's negative where the saddle lies below the gas's level.", "eV": {"r²SCAN+rVV10": -0.53, "HSE06-D3(BJ)": -0.54, "rev-vdW-DF2": -0.37, "RPBE": 0.49, "ωB97M-V": -0.42}, "agreement": "The slab's 4 methods with dispersion agree on the sign, and span 0.17 eV, or 32% of r²SCAN+rVV10's value. RPBE, without dispersion, has the opposite sign to r²SCAN+rVV10."}, {"quantity": "reverse barrier", "definition": "The energy of the saddle less that of the path's end.", "eV": {"r²SCAN+rVV10": 0.96, "HSE06-D3(BJ)": 0.98, "rev-vdW-DF2": 0.98, "RPBE": 1.2, "ωB97M-V": 1.07}, "agreement": "The slab's 4 methods with dispersion span 0.11 eV, or 11% of r²SCAN+rVV10's value.", "zero_point_term_to_add_eV": {"r²SCAN+rVV10": -0.01}}, {"quantity": "largest rise", "definition": "Each method's own largest rise from one state to a later one, between the reactants and the products, among the path's states that it calculated. In r²SCAN+rVV10 it's from the path's end to the products apart.", "eV": {"r²SCAN+rVV10": 0.99, "HSE06-D3(BJ)": 0.93, "rev-vdW-DF2": 0.74, "RPBE": 0.52, "ωB97M-V": 0.98}, "agreement": "The slab's 4 methods with dispersion span 0.25 eV, or 25% of r²SCAN+rVV10's value."}, {"quantity": "adsorption energy", "definition": "The energy of the adsorbed complex less that of the reactants apart. It's negative where the gas binds, before it reacts. Only places near the reacting sites were searched.", "eV": {"r²SCAN+rVV10": -1.04, "HSE06-D3(BJ)": -1.0, "rev-vdW-DF2": -0.86, "RPBE": -0.03, "ωB97M-V": -0.95}, "agreement": "The slab's 4 methods with dispersion agree on the sign, and span 0.18 eV, or 17% of r²SCAN+rVV10's value."}, {"quantity": "reaction energy", "definition": "The energy of the products apart less that of the reactants apart. It's negative where the step releases energy. The surface after was relaxed from this path's end, and may not be in its lowest form.", "eV": {"r²SCAN+rVV10": -0.5, "HSE06-D3(BJ)": -0.59, "rev-vdW-DF2": -0.61, "RPBE": -0.69, "ωB97M-V": -0.51}, "agreement": "The slab's 4 methods with dispersion agree on the sign, and span 0.11 eV, or 22% of r²SCAN+rVV10's value. RPBE, without dispersion, has the same sign as r²SCAN+rVV10."}, {"quantity": "reaction energy before anything leaves", "definition": "The energy of the path's end less that of the reactants apart.", "eV": {"r²SCAN+rVV10": -1.49, "HSE06-D3(BJ)": -1.52, "rev-vdW-DF2": -1.35, "RPBE": -0.7, "ωB97M-V": -1.49}, "agreement": "The slab's 4 methods with dispersion agree on the sign, and span 0.17 eV, or 11% of r²SCAN+rVV10's value. RPBE, without dispersion, has the same sign as r²SCAN+rVV10."}, {"quantity": "desorption energy of what leaves", "definition": "The energy of the products apart less that of the path's end. It includes the surface's relaxation afterwards, and no barrier to it was searched for.", "eV": {"r²SCAN+rVV10": 0.99, "HSE06-D3(BJ)": 0.93, "rev-vdW-DF2": 0.74, "RPBE": 0.01, "ωB97M-V": 0.98}, "agreement": "The slab's 4 methods with dispersion agree on the sign, and span 0.25 eV, or 25% of r²SCAN+rVV10's value."}, {"quantity": "reaction energy once the surface has settled", "definition": "The same equation's energy, with the surface after in the lowest form that a separate search found for the ligand on that atom. It was relaxed by DFT, at a cutoff of 570 eV throughout, and no path to it was calculated. This record's doubts don't cover that form. In that form, 2 of the surface's own F have gone to new sites, and that state's energy includes this, on which the methods can differ much.", "eV": {"r²SCAN+rVV10": -0.57, "rev-vdW-DF2": -0.77, "RPBE": -1.07, "HSE06-D3(BJ)": -0.78, "ωB97M-V": -0.57}, "agreement": "The slab's 4 methods with dispersion agree on the sign, and span 0.21 eV, or 37% of r²SCAN+rVV10's value. RPBE, without dispersion, has the same sign as r²SCAN+rVV10."}, {"quantity": "energy of the deepest bound state that a separate search found", "definition": "From the reactants apart. The potential proposed it, and DFT relaxed it. The way into it wasn't calculated. In it the exchange is done, and the molecule that is to leave is still adsorbed. It has the bonds Ga117–F129 2.07, Ga125–H138 1.51, F129–Si137 1.68, Si137–Cl139 2.04, Si137–C140 1.83 and Si137–C144 1.83 Å.", "eV": {"r²SCAN+rVV10": -1.73, "HSE06-D3(BJ)": -1.87, "rev-vdW-DF2": -1.67, "RPBE": -1.03, "ωB97M-V": -1.72}, "agreement": "The slab's 4 methods with dispersion agree on the sign, and span 0.20 eV, or 12% of r²SCAN+rVV10's value. RPBE, without dispersion, has the same sign as r²SCAN+rVV10."}, {"quantity": "rise from that state", "definition": "The energy of the leaving gas and the surface that this state leaves (which is lower than the surface after the step), less that state's. It is the leaving molecule's desorption (with any later settling of the surface), after the exchange, from the most strongly bound state that a separate search found. It matters only if the molecule reaches that state. The other values count from the path's own states.", "eV": {"r²SCAN+rVV10": 1.16, "HSE06-D3(BJ)": 1.08, "rev-vdW-DF2": 0.9, "RPBE": -0.03, "ωB97M-V": 1.15}, "agreement": "The slab's 4 methods with dispersion span 0.26 eV, or 22% of r²SCAN+rVV10's value."}], "notes": ["No rate is given, since the barrier or the vibrations that were calculated don't support one."], "states": {"about": "All of these are r²SCAN+rVV10's, unless a key names another method. An atom's number is its place in the cell, and a bonded neighbour is any atom within about 1.3 times the sum of the covalent radii, which at a saddle can be a mere contact. Energies count from the surface before the step, with any arriving gas far away. An imaginary wavenumber is from DFT's curvature along a direction that the optimiser's model gave, so its size is a lower limit. Stiff vibrations are the harmonic ones above 1300 cm⁻¹, of the atoms around the reacting bonds alone. A slab's gap and edges are those of the whole thin slab at its k-points, surface states and underside included, so they aren't the material's own. Where a molecule has no bound empty level, its LUMO is a state of its box. The dipole is the whole cell's, and is positive where its positive end is on top.", "in_order": [{"state": "the surface before the step", "is": "a minimum", "lengths_Å": {"F129–Ga125": 1.98, "F129–Ga126": 1.97}, "bonded_neighbours_Å": {"Ga125": "O102 1.85, O116 1.87, F109 1.93, F131 1.94, F129 1.98", "Ga126": "O101 1.85, O115 1.87, F110 1.93, F132 1.94, F129 1.97", "F129": "Ga126 1.97, Ga125 1.98"}, "bader_charges_e": {"Ga125": 2.11, "Ga126": 2.11, "F129": -0.74}, "gap_eV": {"r²SCAN+rVV10": 3.34, "HSE06-D3(BJ)": 4.58}, "band_edges_from_the_vacuum_eV": {"r²SCAN+rVV10": {"highest_filled": -8.92, "lowest_empty": -5.59}, "HSE06-D3(BJ)": {"highest_filled": -9.83, "lowest_empty": -5.24}}, "dipole_e_Å": 0.0}, {"state": "the arriving gas", "is": "a molecule of SiC₂H₇Cl", "lengths_Å": {"Si137–H138": 1.48}, "stiff_vibrations_per_cm": [2217], "bonded_neighbours_Å": {"Si137": "H138 1.48, C140 1.86, C144 1.86, Cl139 2.07", "H138": "Si137 1.48"}, "bader_charges_e": {"Si137": 2.92, "H138": -0.7}, "homo_lumo_gap_eV": {"r²SCAN+rVV10": 7.35, "HSE06-D3(BJ)": 7.63}}, {"state": "the adsorbed complex", "is": "a minimum off the path, the lowest that was found with the gas whole, which may lie at another site", "energy_eV": -1.04, "lengths_Å": {"Si137–H138": 1.56, "H138–Ga125": 1.77, "Si137–Ga125": 3.26}, "stiff_vibrations_per_cm": [2021], "bonded_neighbours_Å": {"Ga125": "H138 1.77, O102 1.89, O116 1.89, F109 1.96, F131 1.99, F129 2.10", "Si137": "H138 1.56, C144 1.84, C140 1.84, Cl139 2.05", "H138": "Si137 1.56, Ga125 1.77"}, "bader_charges_e": {"Ga125": 2.04, "Si137": 2.91, "H138": -0.64, "sum over the atoms from the gas": 0.19}, "gap_eV": {"r²SCAN+rVV10": 3.19, "HSE06-D3(BJ)": 4.15}, "dipole_e_Å": 0.47}, {"state": "the path's start", "is": "a minimum", "energy_eV": -0.97, "lengths_Å": {"H138–Ga125": 1.73, "Si137–F129": 3.05, "Si137–H138": 1.56, "F129–Ga125": 2.24, "F129–Ga126": 1.85}}, {"state": "the saddle", "is": "a saddle", "energy_eV": -0.53, "lengths_Å": {"H138–Ga125": 1.59, "Si137–F129": 2.0, "Si137–H138": 1.74, "F129–Ga125": 2.9, "F129–Ga126": 1.84}, "angles_deg": {"Si137–H138–Ga125": 160, "F129–Ga125–H138": 47, "H138–Si137–F129": 70, "Ga125–F129–Si137": 82, "Ga126–F129–Si137": 158}, "imaginary_wavenumber_per_cm": 84, "stiff_vibrations_per_cm": [1925], "bonded_neighbours_Å": {"Ga125": "H138 1.59, O116 1.83, O102 1.89, F131 2.03, F109 2.04", "Ga126": "O115 1.82, O101 1.86, F129 1.84, F110 1.97, F132 1.98", "F129": "Ga126 1.84, Si137 2.00", "Si137": "H138 1.74, C144 1.84, C140 1.85, F129 2.00, Cl139 2.08", "H138": "Ga125 1.59, Si137 1.74"}, "bader_charges_e": {"Ga125": 1.89, "Ga126": 2.1, "F129": -0.81, "Si137": 2.92, "H138": -0.48}, "gap_eV": {"r²SCAN+rVV10": 3.0, "HSE06-D3(BJ)": 3.97}, "dipole_e_Å": 0.33}, {"state": "the path's end", "is": "a minimum", "energy_eV": -1.49, "lengths_Å": {"H138–Ga125": 1.52, "Si137–F129": 1.69, "Si137–H138": 3.75, "F129–Ga125": 3.97, "F129–Ga126": 1.98}, "stiff_vibrations_per_cm": [2094], "bonded_neighbours_Å": {"Ga125": "H138 1.52, O116 1.84, O102 1.91, F109 2.12, F131 2.17", "Ga126": "O115 1.81, O101 1.86, F110 1.90, F132 1.92, F129 1.98", "F129": "Si137 1.69, Ga126 1.98", "Si137": "F129 1.69, C140 1.83, C144 1.83, Cl139 2.03", "H138": "Ga125 1.52"}, "bader_charges_e": {"Ga125": 1.75, "Ga126": 2.09, "F129": -0.85, "Si137": 3.04, "H138": -0.31}, "gap_eV": {"r²SCAN+rVV10": 3.41, "HSE06-D3(BJ)": 4.49}, "dipole_e_Å": 0.59}, {"state": "the surface after the step", "is": "a minimum", "lengths_Å": {"H138–Ga125": 1.52}, "stiff_vibrations_per_cm": [2101], "bonded_neighbours_Å": {"Ga125": "H138 1.52, O116 1.84, O102 1.93, F109 2.12, F131 2.21", "Ga126": "O115 1.80, O101 1.83, F110 1.83, F132 1.83", "H138": "Ga125 1.52"}, "bader_charges_e": {"Ga125": 1.74, "Ga126": 2.06, "H138": -0.28}, "gap_eV": {"r²SCAN+rVV10": 3.4, "HSE06-D3(BJ)": 4.63}, "band_edges_from_the_vacuum_eV": {"r²SCAN+rVV10": {"highest_filled": -9.05, "lowest_empty": -5.66}, "HSE06-D3(BJ)": {"highest_filled": -9.96, "lowest_empty": -5.33}}, "dipole_e_Å": -0.12}, {"state": "the leaving gas", "is": "a molecule of SiC₂H₆ClF", "lengths_Å": {"Si137–F129": 1.6}, "bonded_neighbours_Å": {"F129": "Si137 1.60", "Si137": "F129 1.60, C140 1.84, C144 1.84, Cl139 2.06"}, "bader_charges_e": {"F129": -0.87, "Si137": 3.08}, "homo_lumo_gap_eV": {"r²SCAN+rVV10": 7.41, "HSE06-D3(BJ)": 7.7}}]}, "structures": {"about": "Positions in Å of the reacting groups and the atoms that hold them, with the vacuum along +z. The minima and saddles are r²SCAN+rVV10's. The slab is periodic in its plane, so two bonded atoms may be printed a cell apart.", "the path's start": "O101 7.30 -0.01 13.62; O102 4.33 0.04 13.73; F109 5.72 2.13 14.81; F110 5.91 -2.17 14.78; O115 8.74 -2.12 14.85; O116 2.81 2.14 14.86; Ga125 4.22 1.00 15.34; Ga126 7.38 -0.93 15.22; F129 6.01 -0.08 16.14; F131 2.79 -0.03 16.29; F132 8.79 -0.01 16.28; Si137 5.20 1.97 18.25; H138 4.42 1.60 16.95; Cl139 3.77 2.94 19.32; C140 5.61 0.37 19.09; H141 5.77 0.56 20.15; H142 4.79 -0.34 18.99; H143 6.51 -0.07 18.66; C144 6.60 3.03 17.73; H145 7.27 2.46 17.08; H146 6.23 3.91 17.19; H147 7.17 3.37 18.60", "the saddle": "O101 7.31 -0.03 13.67; O102 4.30 0.06 13.75; F109 5.75 2.06 14.81; F110 5.92 -2.07 14.83; O115 8.83 -2.17 14.87; O116 2.73 2.18 14.87; Ga125 4.07 1.04 15.35; Ga126 7.50 -0.98 15.25; F129 6.39 -0.26 16.52; F131 2.61 0.00 16.31; F132 8.91 -0.03 16.28; Si137 5.83 0.82 18.11; H138 4.68 1.02 16.82; Cl139 4.14 1.28 19.24; C140 6.58 -0.54 19.10; H141 6.59 -0.26 20.15; H142 6.00 -1.46 19.00; H143 7.60 -0.75 18.77; C144 6.79 2.36 17.80; H145 7.65 2.16 17.14; H146 6.16 3.13 17.36; H147 7.17 2.72 18.76", "the path's end": "O101 7.28 -0.05 13.70; O102 4.26 0.06 13.71; F109 5.76 2.13 14.78; F110 5.86 -1.98 14.88; O115 8.87 -2.20 14.89; O116 2.79 2.13 14.86; Ga125 4.10 0.96 15.39; Ga126 7.50 -1.07 15.24; F129 6.84 -1.37 17.09; F131 2.41 0.02 16.38; F132 8.71 0.04 16.23; Si137 7.44 -1.32 18.66; H138 4.92 0.52 16.59; Cl139 6.08 -2.46 19.66; C140 9.09 -2.12 18.62; H141 9.51 -2.16 19.63; H142 9.00 -3.14 18.25; H143 9.78 -1.57 17.99; C144 7.32 0.44 19.16; H145 7.97 1.06 18.55; H146 6.30 0.80 19.06; H147 7.61 0.55 20.20", "the deeper bound state": "O101 7.26 -0.04 13.63; O102 4.30 0.04 13.66; F109 5.72 2.08 14.82; F110 5.78 -2.04 14.87; O115 8.81 -2.09 14.89; O116 2.80 2.09 14.86; Ga117 8.55 -3.97 14.95; Ga125 4.21 0.99 15.31; Ga126 7.35 -1.08 15.18; F129 10.07 -4.09 16.35; F132 7.10 -0.15 16.62; Si137 10.39 -3.98 17.99; H138 4.44 0.28 16.61; Cl139 11.60 -2.35 18.17; C140 11.26 -5.54 18.39; H141 11.57 -5.55 19.44; H142 10.61 -6.40 18.23; H143 12.16 -5.66 17.78; C144 8.79 -3.67 18.82; H145 8.95 -3.58 19.90; H146 8.34 -2.74 18.47; H147 8.08 -4.48 18.64"}, "run_times": ["search for a molecule's low forms with the learned potential OrbMol-v2, 2 runs (11 atoms): 16 to 19 s each on 8 vCPUs (AMD EPYC).", "search for the step's paths with the learned potential PET-MAD and D3(BJ) (147 atoms): 4,457 s on 16 vCPUs (AMD EPYC).", "r²SCAN+rVV10 relaxation, with the learned potential PET-MAD choosing the steps, 13 runs (136 to 147 atoms): 41 to 140 s each on 16 vCPUs (AMD EPYC, Intel Xeon).", "r²SCAN+rVV10 single point, with a search for lower electronic states, 16 runs (136 to 147 atoms): 69 to 476 s each on 16 vCPUs (AMD EPYC, Intel Xeon).", "r²SCAN+rVV10 relaxation of a molecule in the DFT code, with the learned potential PET-MAD choosing the steps, 3 runs (11 atoms): 21 to 35 s each on 8 vCPUs (AMD EPYC).", "r²SCAN+rVV10 single point of a molecule in the DFT code, with a search for lower electronic states, 5 runs (11 atoms): 28 to 41 s each on 8 vCPUs (AMD EPYC).", "r²SCAN+rVV10 search for saddles and their ends in the DFT code, with the learned potential PET-MAD choosing the steps (147 atoms): 1,287 s on 16 vCPUs (Intel Xeon).", "rev-vdW-DF2 single point of a molecule in the DFT code, with a search for lower electronic states, 4 runs (11 atoms): 21 to 32 s each on 8 vCPUs (AMD EPYC).", "RPBE single point of a molecule in the DFT code, with a search for lower electronic states, 4 runs (11 atoms): 11 to 16 s each on 8 vCPUs (AMD EPYC).", "HSE06-D3(BJ) single point of a molecule in the DFT code, with a search for lower electronic states, 4 runs (11 atoms): 25 to 35 s each on 8 vCPUs (AMD EPYC).", "ωB97M-V single point of a molecule in the DFT code, with a search for lower electronic states, 2 runs (11 atoms): 68 to 90 s each on 8 vCPUs (AMD EPYC).", "rev-vdW-DF2 single point, with a search for lower electronic states, 5 runs (136 to 147 atoms): 44 to 108 s each on 16 vCPUs (AMD EPYC, Intel Xeon).", "RPBE single point, with a search for lower electronic states, 5 runs (136 to 147 atoms): 32 to 143 s each on 16 vCPUs (AMD EPYC, Intel Xeon).", "HSE06-D3(BJ) single point, with a search for lower electronic states, 3 runs (136 atoms): 14 to 18 s each on one H200.", "ωB97M-V single point, with a search for lower electronic states, 3 runs (136 to 147 atoms): 33 to 49 s each on one H100.", "rev-vdW-DF2 single points on 4 structures in the DFT code, with a search for lower electronic states (147 atoms): 957 s on 16 vCPUs (Intel Xeon).", "RPBE single points on 4 structures in the DFT code, with a search for lower electronic states (147 atoms): 326 s on 16 vCPUs (Intel Xeon).", "HSE06-D3(BJ) single points on 4 structures in the DFT code, with a search for lower electronic states (147 atoms): 74 s on one H100.", "ωB97M-V single points on 4 structures in the DFT code, with a search for lower electronic states (147 atoms): 144 s on one H100.", "r²SCAN+rVV10 force constants by finite differences in the DFT code, 5 runs (136 to 147 atoms): 727 to 2,304 s each on 16 vCPUs (AMD EPYC, Intel Xeon).", "r²SCAN+rVV10 force constants by finite differences in the DFT code, 2 runs (11 atoms): 150 to 177 s each on 8 vCPUs (AMD EPYC).", "search for bound states with the learned potential PET-MAD and D3(BJ) (147 atoms): 290 s on 16 vCPUs (Intel Xeon).", "HSE06-D3(BJ) single point, with a search for lower electronic states, 2 runs (136 to 147 atoms): 18 to 20 s each on one H100.", "ωB97M-V single point, with a search for lower electronic states, 2 runs (136 atoms): 30 to 46 s each on one H200.", "search for low forms with the learned potential PET-MAD and D3(BJ) (136 atoms): 869 s on 16 vCPUs (AMD EPYC).", "r²SCAN+rVV10 relaxation of a molecule in the DFT code, with the learned potential OrbMol-v2 choosing the steps, 2 runs (11 atoms): 19 to 21 s each on 16 vCPUs (AMD EPYC).", "a run of the DFT code that needed more memory, 2 runs (11 atoms): 24 to 52 s each on 8 vCPUs (AMD EPYC).", "ωB97M-V single point of a molecule in the DFT code, with a search for lower electronic states (11 atoms): 19 s on one H100.", "ωB97M-V single point of a molecule in the DFT code, with a search for lower electronic states (11 atoms): 19 s on one H200."]}